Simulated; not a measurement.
{"step": "Mo(acac)2* + H* → Mo(acac)* + Hacac*", "abbreviations": {"Hacac": "acetylacetone (enol), C5H8O2", "acac": "acetylacetonate, C5H7O2"}, "face": "Mo(321)", "about": "Part of a network of reactions for the thermal atomic layer deposition of Mo on itself. The slab was cut from the crystal at rev-vdW-DF2's lattice (a = 3.149 Å), and is 8.2 Å thick, with its lowest 45% of atoms held. It has narrow (110) terraces, between close-packed steps. In rev-vdW-DF2's tests of this slab with Cl, CO and an adatom, a finer k-mesh than the energies' moved an energy of adsorption by up to 0.02 eV (0.9%), a wider cell (where the site was the same) by 0.010 eV (0.5%), and more held layers by 0.007 eV (0.4%), where the percentages are of those energies' mean size.", "method": "Plane-wave PAW DFT in our DFT code. rev-vdW-DF2 made the structures and vibrations, from starts that learned potentials proposed, and r²SCAN+rVV10, optB88-vdW and RPBE are single points on those structures. optB88-vdW is close kin to rev-vdW-DF2, so their agreement shows little, and RPBE has no dispersion, so it binds large fragments too weakly. A star marks what is adsorbed. Each fragment is alone in its cell on a clean face, where a film that grows is crowded and rough. Energies are electronic, with no zero-point energy unless they say so. The slab is Mo99, with its lowest 45 atoms held, in a cell of 1.67 nm² by 25 Å, with a dipole correction. Its k-mesh is 2×2 shifted for structures and 2×2 shifted for energies, which are extrapolated from a Gaussian smearing of 0.2 eV. Each energy had a search for lower electronic states. rev-vdW-DF2's also tested for a magnet, and the other methods have spin only where it found one. Wavenumbers are with the slab held still, so by the reduced mass the stretch of a bond to one of its atoms is too low, by up to about half where that atom is much the lighter. Reactants and products are each at their lowest found, and apart, from runs that aren't among those timed here. Atoms count as bonded within 1.22 times the sum of their covalent radii plus 0.1 Å, and hollows of different stacking aren't told apart.", "search": "The learned potential PET-MAD began 64 scans, and refined the lowest, which it also tried at 24 other places. Another learned potential climbed from 32 copies of the lowest tops. DFT tried 2 of the lowest paths, and a lower one may exist. Moves between sites and conformers are taken to be faster than the step. One calculator jumped between all these structures, which is the likely cause of any warning on its trajectory's energy.", "known_errors": ["Against 15 barriers of small molecules on Ru, Rh, Ir and NiAl, derived from measurements (three are those of functionals that match molecular beams, one of them RPBE), the mean absolute error was 0.41 eV (46% of the mean size) in rev-vdW-DF2, 0.50 (55%) in r²SCAN+rVV10, 0.35 (39%) in optB88-vdW and 0.16 (18%) in RPBE. On average rev-vdW-DF2 put the 7 from the gas 0.56 eV (77%) too low, the 5 splittings on the surface 0.29 eV (31%) too low and the 3 recombinations 0.28 eV (22%) too high. In rev-vdW-DF2, 29 differences between them of over 0.2 eV (0.87 on average) were 58% off, and 86% had the right sign. So rev-vdW-DF2 missed our pass mark (0.2 eV and 25%, with differences under 50% off and 85% right in sign). RPBE met it. Trends between faces are barely tested. No measured case had a halogen, a precursor or a large ligand, or was on Mo or a silicide.", "In all 26 whole reactions that were checked against tabulated enthalpies (of metal halides, carbonyls and RuO₄), all four methods put the way from the gaseous precursor to the film too far uphill, by a mean 1.6 to 1.9 eV a molecule (47% to 57% of the mean size). Their spread doesn't show this error, and how it's shared among the steps is unknown.", "A random 162 steps were searched again on PET-MAD alone, about three times as hard and from another seed. In rev-vdW-DF2 its top was over 0.1 eV lower (about 14% of a typical barrier) in 24, and that much higher in 11. Only 10 of the lower ones were converged saddles that lead to the products, and those were at most 0.5 eV lower.", "As a test of the program alone, VASP made r²SCAN+rVV10 single points on the same structures for 1099 steps of smaller fragments without spin. Its barriers differed from our DFT code's by a mean 0.004 eV (0.6% of their mean size), and by at most 0.03."], "outcome": "The top is a saddle that was converged on DFT's forces, with a negative curvature along its mode. DFT relaxations from its two sides gave the structures before and after it. Those could stop at 0.05 eV/Å, so either may be a shelf and no true minimum. It's the highest point of a path of several stages, not all of which DFT followed.", "reaction_energy_eV": {"rev-vdW-DF2": 0.86, "r²SCAN+rVV10": 0.88, "optB88-vdW": 0.92, "RPBE": 0.57, "range": "0.35 eV, 43% of their mean size (0.06 eV without RPBE)", "signs": "agree"}, "in_rev-vdW-DF2": {"apart": {"Mo(acac)2*": "Mo to 6 Mo; C to 1 Mo (×5); O to 2 Mo (×2); O to 1 Mo; O to 3 Mo", "H*": "H to 2 Mo", "Mo(acac)*": "Mo to 6 Mo; C to 1 Mo (×2); O to 3 Mo (×2)", "Hacac*": "C to 1 Mo (×2); O to 2 Mo; C to 2 Mo; O to 1 Mo"}, "along_the_path": {"before": {"eV_against_the_top_on_the_structures_mesh": -1.33, "parting_Mo1–O7_Å": 2.11, "forming_O7–H30_Å": 2.13, "bonded": "Mo to 6 Mo; C to 1 Mo (×3); H to 1 Mo; C to 2 Mo (×3); O to 1 Mo (×3); O to 2 Mo; H to 2 Mo"}, "top": {"eV_against_the_top_on_the_structures_mesh": 0.0, "parting_Mo1–O7_Å": 2.92, "forming_O7–H30_Å": 1.25, "bonded": "Mo to 6 Mo; C to 1 Mo (×5); H to 1 Mo; O to 1 Mo (×2); O to 2 Mo; C to 2 Mo"}, "after": {"eV_against_the_top_on_the_structures_mesh": -0.15, "parting_Mo1–O7_Å": 3.14, "forming_O7–H30_Å": 1.01, "bonded": "Mo to 6 Mo; C to 1 Mo (×5); H to 1 Mo; O to 1 Mo (×2); O to 2 Mo; C to 2 Mo"}}, "at_the_top": {"bonds_to_the_slab_Å": {"Mo1–Mo(s)": [2.54, 2.62, 2.64, 2.82, 3.1, 3.27], "C2–Mo(s)": [2.5], "H3–Mo(s)": [2.03], "C6–Mo(s)": [2.29], "O7–Mo(s)": [2.2], "C8–Mo(s)": [2.31], "C10–Mo(s)": [2.31], "O15–Mo(s)": [2.15, 2.28], "C22–Mo(s)": [2.36], "C24–Mo(s)": [2.35, 2.47], "O29–Mo(s)": [2.05]}, "own_bonds_Å": {"C2–H3": 1.17, "C2–C6": 1.51, "C6–O7": 1.41, "C6–C8": 1.51, "C8–C10": 1.47, "C10–C11": 1.52, "C10–O15": 1.39, "C16–C20": 1.5, "Mo1–O21": 2.12, "C20–O21": 1.29, "C20–C22": 1.42, "C22–C24": 1.46, "C24–C25": 1.51, "Mo1–O29": 2.23, "C24–O29": 1.4, "Mo1–H30": 2.14, "O7–H30": 1.25}, "bader_charge_e": -2.34, "bader_charges_e": {"Mo1": 0.61, "C2": -0.05, "C6": 0.26, "O7": -1.04, "C8": -0.24, "C10": 0.35, "C11": 0.02, "O15": -1.1, "C16": 0.01, "C20": 0.73, "O21": -1.16, "C22": -0.2, "C24": 0.25, "C25": 0.04, "O29": -1.05}, "work_function_eV": {"clean": 4.46, "with_it": 3.81}, "d_band_centre_of_the_bonded_atoms_when_clean_eV": -0.18, "largest_move_of_a_slab_atom_Å": 0.22, "structure_Å": "Mo1 0.00 0.00 0.81; C2 -3.33 -3.83 2.41; H3 -3.58 -4.89 1.97; H4 -4.22 -3.66 3.04; H5 -2.44 -3.97 3.03; C6 -3.10 -2.74 1.38; O7 -1.86 -2.10 1.61; C8 -4.31 -1.87 1.12; H9 -5.18 -2.51 1.33; C10 -4.65 -0.49 1.48; C11 -5.59 -0.27 2.64; H12 -5.03 -0.28 3.59; H13 -6.37 -1.05 2.68; H14 -6.09 0.72 2.58; O15 -3.73 0.54 1.32; C16 2.97 2.67 2.79; H17 2.67 3.52 2.15; H18 4.07 2.66 2.87; H19 2.54 2.84 3.79; C20 2.44 1.38 2.23; O21 1.21 1.42 1.82; C22 3.25 0.22 2.25; H23 4.19 0.33 2.81; C24 2.74 -1.14 2.12; C25 3.39 -2.20 2.98; H26 3.14 -2.02 4.04; H27 4.48 -2.18 2.87; H28 3.04 -3.20 2.70; O29 1.35 -1.29 2.04; H30 -1.78 -1.18 0.76; Mo(s) -0.82 -1.04 -1.48; Mo(s) 1.60 0.32 -1.49; Mo(s) -2.71 0.59 -0.57; Mo(s) -0.45 1.98 -0.72; Mo(s) -0.67 -3.10 0.05; Mo(s) 1.76 -1.81 0.09; Mo(s) -3.00 -4.60 0.05; Mo(s) -5.25 -0.83 -0.72; Mo(s) -4.74 2.14 0.05; Mo(s) 4.06 -0.46 0.15"}}, "notes": ["Whatever has over nine atoms other than H is in a wider cell than the rest. Each energy is taken against its own cell's clean slab."], "run_times": ["a search for a fragment's poses with the learned potential PET-MAD (128 atoms): 1,627 s on 16 vCPUs (AMD EPYC).", "a search for a step's saddles with the learned potential PET-MAD (129 atoms): 5,349 s on 16 vCPUs (AMD EPYC).", "rev-vdW-DF2 search for a saddle and its ends in our DFT code, with the learned potential PET-MAD choosing the steps (129 atoms): 2,116 s on 16 vCPUs (Intel Xeon).", "rev-vdW-DF2 relaxation of a slab in our DFT code (99 atoms): 82 s on 16 vCPUs (AMD EPYC).", "rev-vdW-DF2 single point on a slab in our DFT code, with a search for lower electronic states, 3 runs (99 to 129 atoms): 57 to 800 s each on 16 vCPUs (AMD EPYC).", "r²SCAN+rVV10 single point on a slab in our DFT code, with a search for lower electronic states, 2 runs (99 to 129 atoms): 197 to 538 s each on 16 vCPUs (AMD EPYC, Intel Xeon).", "optB88-vdW single point on a slab in our DFT code, with a search for lower electronic states, 2 runs (99 to 129 atoms): 81 to 90 s each on 16 vCPUs (AMD EPYC).", "RPBE single point on a slab in our DFT code, with a search for lower electronic states, 2 runs (99 to 129 atoms): 51 to 63 s each on 16 vCPUs (AMD EPYC).", "searches for saddles and their ends with a learned potential, and not DFT (129 atoms): 30 s on one shared H100.", "rev-vdW-DF2 force constants of an adsorbate by finite differences in our DFT code, 5 runs (129 atoms): 1,255 to 5,077 s each on 16 vCPUs (AMD EPYC, Intel Xeon)."]}